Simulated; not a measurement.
{"formula": "Sr6BiO8", "space_group": "Fm-3m", "property": "band gap", "method": {"name": "HSE06, without phonons or spin–orbit coupling", "program": "dft", "known_error": "In our tests HSE06 left no gap in two magnets that are measured to have one of about 1 eV or more."}, "notes": ["The calculation keeps the crystal's symmetry, so it could miss a gap that needs orbitals or charges to order, or atoms to pair.", "The remaining notes are on the crystal's structure and ground state.", "Without a U, r²SCAN can turn an insulating oxide or halide with moments into a metal.", "r²SCAN can give a metal moments that are too large, or that the real one lacks, and can choose the wrong order."], "caution": "Some of these results are doubtful; see the notes after them.", "values": {"band_gap_eV": 0.0, "sizes_of_the_largest_moments_within_atomic_spheres_μB": {"O": 0.12, "Bi": 0.12}}, "structure": {"cell": {"a": 10.247}, "sites": [["Sr", "24d", 0, 0.25, 0.25], ["Bi", "4a", 0, 0, 0], ["O", "8c", 0.25, 0.25, 0.25], ["O", "24e", 0.2218, 0, 0]], "relaxed_in": "r²SCAN", "starting_structure": "a calculated one from the Alexandria database"}, "ground_state": {"method": "r²SCAN", "program": "dft", "energy_above_hull_meV_per_atom": 34, "band_gap_eV": 0.0, "band_gap_with_spin_orbit_eV": 0.0, "magnetic_order": "ferromagnetic", "kind_of_order_is_decided_in_this_method": false}, "notes_on_the_results": {"notes": ["The bands touch, cross or nearly do, so any gap is under 0.05 eV.", "The band edges aren't followed once the gap has closed, so how far the bands overlap or have crossed is unknown.", "It isn't counted as a half-metal in HSE06: the majority spin has a gap of 3.51 eV, but the Fermi level lies at or beyond its lower edge.", "HSE06's run for the gap ends with other moments than the ground state's: the net moment per formula unit goes from 0.62 to 0.97 μB.", "The remaining notes are on the crystal's structure and ground state.", "The magnetic order is undecided, since the lowest states are too close to rank with confidence.", "The ground state's Fermi level lies about 1.0 eV above a gap of about 1.0 eV, with 1 electron between them for every 15 atoms, and about 0.5 eV below a gap of about 2.3 eV, with 1 hole between them for every 15 atoms.", "By the formula's charges, its Bi has a partly filled s shell, so in the real crystal those ions may split into two valences, and have no moments. In our tests the lowest forms of BaBiO₃, SrBiO₃ and BiO₂ had two Bi sites and no moments."]}, "run_times": {"this_property": ["HSE06 single point with band energies (15 atoms, 4×4×4 k-mesh, bands at 1 k-point, spin-polarised): 2.2 min on 16 vCPUs (AMD EPYC)."]}}